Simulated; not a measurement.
{"formula": "Ti4WBi2", "space_group": "I4/mcm", "property": "magnetic ordering temperature, exchange couplings and magnons", "method": {"name": "r²SCAN linear response, with a classical Monte Carlo", "program": "The DFT code and UppASD 6.0.2"}, "notes": ["The spins are turned slightly, with all the electrons free to relax, and the energy is mapped on E = −Σ J e·e over pairs of unit vectors, so a positive J favours parallel spins.", "The model leaves out anisotropy, which can hold a collinear order against a small gain.", "The Curie–Weiss temperature is much rougher than an ordering temperature, and can have the wrong sign where couplings compete.", "A coupling's neighbours are the number of such pairs that an atom of its first site has, on average.", "The values leave out spin–orbit coupling."], "caution": "Some of these results are doubtful; see the notes after them.", "values": {"neel_temperature_K": null, "mean_field_temperature_K": null, "curie_weiss_temperature_K": -17, "model_keeps_the_order": false, "magnon_bandwidth_meV": null, "mean_spins_with_what_they_induce_μB": {"Ti": 0.19}, "chief_couplings": [{"pair": "Ti–Ti", "distance_Å": 3.16, "neighbours": 2, "spins": "parallel", "J_meV": 0.39}, {"pair": "Ti–Ti", "distance_Å": 3.16, "neighbours": 2, "spins": "opposed", "J_meV": 0.09}, {"pair": "Ti–Ti", "distance_Å": 3.2, "neighbours": 1, "spins": "parallel", "J_meV": 1.9}, {"pair": "Ti–Ti", "distance_Å": 3.3, "neighbours": 2, "spins": "opposed", "J_meV": -3.38}, {"pair": "Ti–Ti", "distance_Å": 4.49, "neighbours": 2, "spins": "parallel", "J_meV": 0.67}, {"pair": "Ti–Ti", "distance_Å": 5.05, "neighbours": 2, "spins": "parallel", "J_meV": -0.8}, {"pair": "Ti–Ti", "distance_Å": 5.05, "neighbours": 2, "spins": "opposed", "J_meV": -0.49}, {"pair": "Ti–Ti", "distance_Å": 5.22, "neighbours": 2, "spins": "parallel", "J_meV": 1.51}, {"pair": "Ti–Ti", "distance_Å": 8.03, "neighbours": 2, "spins": "parallel", "J_meV": 0.59}, {"pair": "Ti–Ti", "distance_Å": 8.03, "neighbours": 2, "spins": "opposed", "J_meV": 0.37}]}, "structure": {"cell": {"a": 10.63, "c": 5.22}, "sites": [["Ti", "16k", 0.0844, 0.203, 0], ["W", "4a", 0, 0, 0.25], ["Bi", "8h", 0.1414, 0.6414, 0]], "relaxed_in": "r²SCAN", "starting_structure": "a calculated one, made by putting other elements into a structure from the Materials Project or the Crystallography Open Database and relaxing it with the learned potential PET-OMat"}, "ground_state": {"method": "r²SCAN", "program": "dft", "energy_above_hull_meV_per_atom": 73, "magnetic_order": "antiferromagnetic", "kind_of_order_is_decided_in_this_method": false}, "notes_on_the_results": {"notes": ["No d or f shell in it has a moment of over 0.25 μB, so the model takes the atoms with the largest moments for its spins. Such moments needn't act as rigid spins, so its temperatures may be far off.", "In this calculation it is a metal.", "All of one atom's couplings add up to: Ti +9.18 meV. In such a sum each counts as positive where it favours this order. The model fades them out between 12 and 24 Å, and each sum is of the faded ones, though the chief couplings are given whole. Couplings that aren't listed change these sums markedly. In the model, parallel spins lie 6.8 meV per spin above this order, with the structure held.", "Cooled in UppASD, the model ends in a spiral or canted state, 4.9 meV per spin below this order. That gain is 51.6% of the cooled state's energy. In that state the Ti–Ti pairs at 3.30 Å that are opposed in this order have a mean cosine of 0.00, and the Ti–Ti pairs at 5.05 Å that are parallel in this order have a mean cosine of −0.88.", "In a classical Monte Carlo (UppASD) the cooled state orders at 61 K, against 76 K in mean field. Since that state isn't the collinear order that was calculated, neither of its temperatures is given as a value. Couplings from small turns may not hold so far from the calculated order, so they suggest only that turning some spins would lower it. Moments this small change their size as they turn, which the model leaves out, so the temperatures may be wrong by a factor of two or more.", "The response is on a k-mesh of 360 points, with a smearing of 0.1 eV.", "A metal's distant couplings converge slowly. In our test on 142 metals of up to 16 atoms, by the force theorem, a k-mesh 1.5 times as fine, with the couplings faded out by 36 Å, changed the mean-field temperature by a median 1%. It changed those stiffnesses and magnon speeds that we would give as values by a median 3%, and one in ten by over 14%, and it reversed the order's stability against small turns in 9 of the metals.", "The remaining notes are on the crystal's structure and ground state.", "The magnetic order is undecided, since the lowest states are too close to rank with confidence. Only some starts reach its moments, and DFT often gives such a metal moments that the real one lacks, so this one's may not be real."]}, "run_times": {"this_property": ["r²SCAN single point (14 atoms, 45 k-points, spin-polarised, light settings): 17 s on 4 vCPUs (AMD EPYC).", "r²SCAN single point with exchange couplings (14 atoms, 360 k-points, spin-polarised): 17 min on 16 vCPUs (Intel Xeon).", "UppASD, classical Heisenberg Monte Carlo temperature scan with the model's ground state (8 spins and 6,304 couplings per cell, supercells of some thousands of spins): 13 min on 4 vCPUs (AMD EPYC).", "Together these used 5.3 vCPU-hours."]}}